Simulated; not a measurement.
{"formula": "MgCuAl4", "space_group": "Cmcm", "property": "optical response and colour of a metal", "method": {"name": "r²SCAN", "program": "dft", "known_error": "In our tests on 21 metals, its reflectance near 633 nm missed the measured one by 4 percentage points in the median, but by 19 to 28 in copper, TiN and AuAl₂, and in an earlier test by 38 in VN."}, "notes": ["The spectrum is that of independent particles, without local fields or spin–orbit coupling. The free electrons' damping isn't calculated, but taken as 0.1 eV. The transitions between bands are smeared by 0.1 eV, and their lifetimes, which would smooth peaks and dips, are left out.", "A reflectance is a flat surface's at normal incidence, and the colour is that of its mirror reflection in daylight. They and ε are means over polarisations. The film is free-standing and has that mean ε, and the sunlight is AM1.5G. The sphere is far smaller than the wavelength, and a value for a range is a mean over photon energy. The dip is the lowest clear local minimum from 390 to 750 nm, and its place is only rough.", "The lowest plasmon is taken as the first energy at which ε₁ rises through zero with an ε₂ under 2, or under 5 if that zero is sharp. The strongest peak of energy loss can lie far higher. Over 8 eV ε₁ often grazes zero, so the plasmon can be many eV wide, and another zero could have counted. Its energy hasn't been tested against measurement."], "structure": {"cell": {"a": 3.906, "b": 14.506, "c": 7.078}, "sites": [["Mg", "4c", 0, 0.3765, 0.25], ["Cu", "4c", 0, 0.7392, 0.25], ["Al", "4a", 0, 0, 0], ["Al", "4c", 0, 0.5705, 0.25], ["Al", "8f", 0, 0.184, 0.0576]], "relaxed_in": "r²SCAN", "starting_structure": "a calculated one from the Alexandria database"}, "values": {"unscreened_plasma_energy_of_free_electrons_eV": 6.08, "least_unscreened_plasma_energy_over_polarisations_eV": 4.93, "polarisation_of_plasmon_and_onset": "along a", "lowest_plasmon_eV": 14.98, "interband_onset_eV": null, "reflectance_percent": {"450 nm": 78, "550 nm": 73, "633 nm": 71, "650 nm": 71}, "permittivity_at_633_nm": {"ε1": -15, "ε2": 37}, "dip_in_reflectance": {"wavelength_nm": 600, "reflectance_percent": 70}, "interband_ε2": {"0.5 eV": 108, "0.75 eV": 80, "1 eV": 70, "1.25 eV": 61, "1.5 eV": 46, "2 eV": 36, "3 eV": 14, "5 eV": 2.9}, "plasmonic_quality_−ε1/ε2_at_633_nm": 0.42, "colour_CIELAB": {"L*": 88, "a*": -1, "b*": -4, "C*": 4}, "sunlight_absorbed_by_an_opaque_piece_percent": 24, "daylight_through_a_10_nm_film_percent": 9, "width_of_hyperbolic_range_eV": 0.0, "absorption_of_a_small_sphere_in_water_um2_per_um3": {"400 to 700 nm": 6.7, "700 to 1350 nm": 2.3}, "mean_interband_ε2_from_800_to_2500_nm": 69}, "ground_state": {"method": "r²SCAN", "program": "dft", "energy_above_hull_meV_per_atom": 49, "magnetic_order": "none"}, "notes_on_the_results": {"notes": ["The free electrons' plasma energy is 6.08 eV (7.1 along a, 4.9 along b and 6.1 along c). The plasmon is given for light polarised along a, where the crystal conducts best. With the transitions between bands, the lowest plasmon lies at 14.98 eV, where that polarisation's ε₁ rises through zero and ε₂, with the free electrons' part, is 0.24.", "For light polarised along a, the ε₂ of the transitions between bands is already over 1 at 0.3 eV, the lowest energy that is looked at, so no onset is given. A clear window, in which it stays under 1 just above the plasmon, is looked for only where the plasmon lies under 5 eV.", "At 633 nm, depending on the polarisation, it reflects 68% along a, 70% along b and 74% along c, a contrast of 6 points.", "The absorption of a small sphere of it in water has no strong, clear peak between 0.5 and 5 eV, but rises to 78 μm² per μm³ by 5 eV. The sphere's plasmon needs ε₁ near −3.5 and a small ε₂.", "From 0.74 eV to 1.02 eV, ε₁ is negative for one polarisation and positive for another. But to count as hyperbolic it has to be larger in size than ε₂ in both, and no such range is 0.05 eV wide. Within that stretch it comes nearest at 0.76 eV, where ε is −71 + 90i along a, 1.2 + 79i along b and −37 + 96i along c.", "The remaining notes are on the crystal's structure and ground state.", "The crystal's relaxation began in space group P2_1/m with 12 atoms in the primitive cell, and ended within 0.03 Å of the higher symmetry of space group Cmcm."]}, "run_times": {"this_property": ["r²SCAN single point with independent-particle optics (12 atoms, 300 k-points, 104 bands, k·p interpolation between the k-points): 41 s on 16 vCPUs (AMD EPYC)."]}}